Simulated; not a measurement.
{"formula": "Ca2MnGaS5", "space_group": "Cmc2_1", "property": "electric field gradients and quadrupole couplings", "method": {"name": "r²SCAN", "program": "dft", "known_error": "In our tests on 74 crystals, none a known magnet or with a U, 83 quadrupole couplings lay typically 10% from the measured ones, but small ones can be far off, and in four salts with nearly degenerate d orbitals Fe's Mössbauer splittings were mostly 1.6 to 3 times too large."}, "notes": ["The gradients are for atoms at rest. Vzz is the tensor's principal value of largest size. A coupling is the size of eQVzz/h, for the isotope's tabulated quadrupole moment Q (Stone, IAEA, INDC(NDS)-0833, 2021). A site's number counts its element's sites in the structure's order.", "The gradients are those of the magnetic state, whose order, uneven filling of the orbitals or slight distortion can give a site a gradient or an asymmetry that the structure's symmetry forbids. Where it makes a site's atoms differ, the largest is given. An NQR line leaves out the hyperfine field of that order, which would split it.", "The remaining notes are on the crystal's structure and ground state.", "r²SCAN can choose the wrong magnetic order, or give one to a crystal that really has none."], "caution": "Some of these results are doubtful; see the notes after them.", "structure": {"cell": {"a": 3.682, "b": 17.258, "c": 11.84}, "sites": [["Ca", "4a", 0, 0.1012, 0], ["Ca", "4a", 0, 0.1214, 0.3445], ["Mn", "4a", 0, 0.2275, 0.6116], ["Ga", "4a", 0, 0.4301, 0.2042], ["S", "4a", 0, 0.054, 0.5923], ["S", "4a", 0, 0.2713, 0.977], ["S", "4a", 0, 0.2986, 0.2399], ["S", "4a", 0, 0.365, 0.6639], ["S", "4a", 0, 0.4891, 0.3711]], "relaxed_in": "r²SCAN", "starting_structure": "a calculated one from the Alexandria database"}, "values": {"sites": {"Ca1": {"Vzz_1e21_V_per_m2": 2.28, "asymmetry": 0.83, "isotope": "43Ca", "quadrupole_coupling_size_MHz": 2.25, "highest_NQR_line_MHz": 0.446}, "Ca2": {"Vzz_1e21_V_per_m2": 1.21, "asymmetry": 0.0, "isotope": "43Ca", "quadrupole_coupling_size_MHz": 1.2, "highest_NQR_line_MHz": 0.256}, "Mn": {"Vzz_1e21_V_per_m2": -3.2, "asymmetry": 0.86, "isotope": "55Mn", "quadrupole_coupling_size_MHz": 25.5, "highest_NQR_line_MHz": 6.9}, "Ga": {"Vzz_1e21_V_per_m2": -4.22, "asymmetry": 0.69, "Vzz_axis": "towards a neighbouring S", "isotope": "69Ga", "quadrupole_coupling_size_MHz": 17.5, "highest_NQR_line_MHz": 9.39}, "S1": {"Vzz_1e21_V_per_m2": -8.6, "asymmetry": 0.95, "isotope": "33S", "quadrupole_coupling_size_MHz": 14.4, "highest_NQR_line_MHz": 8.23}, "S2": {"Vzz_1e21_V_per_m2": -6.12, "asymmetry": 0.3, "isotope": "33S", "quadrupole_coupling_size_MHz": 10.3, "highest_NQR_line_MHz": 5.21}, "S3": {"Vzz_1e21_V_per_m2": -2.33, "asymmetry": 0.92, "isotope": "33S", "quadrupole_coupling_size_MHz": 3.91, "highest_NQR_line_MHz": 2.21}, "S4": {"Vzz_1e21_V_per_m2": -2.94, "asymmetry": 0.75, "isotope": "33S", "quadrupole_coupling_size_MHz": 4.94, "highest_NQR_line_MHz": 2.69}, "S5": {"Vzz_1e21_V_per_m2": 9.53, "asymmetry": 0.34, "isotope": "33S", "quadrupole_coupling_size_MHz": 16.0, "highest_NQR_line_MHz": 8.15}}}, "ground_state": {"method": "r²SCAN", "program": "dft", "energy_above_hull_meV_per_atom": 70, "magnetic_order": "antiferromagnetic"}, "notes_on_the_results": {"notes": ["By Löwdin's projections, Ga's p orbital along the axis of Vzz holds 0.60 electrons, and the two across it 0.57 each on average. These counts move charge from anions to cations, so they compare only between sites with like neighbours, and to about 0.03 electron. In our tests an imbalance of under 0.2 electron followed the gradient poorly.", "Where the asymmetry is near 1, Vzz's sign and axis say little.", "The remaining notes are on the crystal's structure and ground state.", "Calculated moments can open a gap as narrow as this crystal's in one that is really a metal, as r²SCAN's do in TaSe₂, though a real gap may also be wider."]}, "run_times": {"this_property": ["r²SCAN single point with electric field gradients (36 atoms, 120 k-points, spin-polarised): 1.8 min on 16 vCPUs (AMD EPYC).", "r²SCAN single point (36 atoms, 120 k-points, spin-polarised): 2.1 min on 16 vCPUs (AMD EPYC).", "Together these used 62 vCPU-minutes."]}}